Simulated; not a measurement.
{"formula": "GaAl3O6", "space_group": "P-1", "property": "lattice thermal conductivity", "of": {"temperature_K": 600}, "method": {"name": "the phonons' Boltzmann equation with three-phonon, four-phonon and isotope scattering, and wave-like tunnelling between branches, on forces from r²SCAN", "program": "The DFT code, phono3py 4.13 and FourPhonon 1.3, with our own scripts for the force constants", "known_error": "In our test of r²SCAN near 300 K on 44 crystals that are bonded in three dimensions, it lay typically 13% above single crystals' measured values and 50% above polycrystals', and one in ten was off by a factor of 2."}, "notes": ["The conductivity is the ordered model's. Scattering by disorder is left out, so the disordered alloy's may be several times lower, above all where it mixes unlike masses.", "The conductivity is a mean over directions, for the perfect lattice as it is at 0 K, whether or not that survives to this temperature.", "The force constants were fitted to the forces in 142 randomly displaced supercells, with Born charges found by perturbation theory with r²SCAN.", "The strongest bonds set the cubic forces' share, which says little of a loosely held atom.", "The carriers' medians are weighted by the heat that each mode carries, and that of the free path needn't be the product of the other two. These medians follow whichever modes still carry the heat, so more scattering can raise them.", "Branches are counted from the lowest at each wavevector.", "The phonons' mesh has 343 wavevectors, and a listed mode's share of the heat is that of all its equivalent wavevectors together. The modes nearest Γ also stand for the longer waves that the mesh misses, so their shares, and those of the lowest frequencies, depend on the mesh.", "Tunnelling between branches is in the conductivity, and is left out of the shares of the heat and of the medians. Tunnelling isn't calculated again for any figure in grains, with one isotope or without four-phonon scattering.", "The grains' walls are taken to scatter every phonon.", "Wavevectors q are in the reciprocal axes of the conventional cell.", "The remaining notes are on the crystal's structure and ground state.", "The gap in r²SCAN is typically 20 to 30% too narrow, by our tests."], "values": {"conductivity_W_per_m_K": 10, "conductivity_by_axis_W_per_m_K": {"a": 9.7, "b": 12, "c": 8.7}, "principal_conductivities_W_per_m_K": [8.5, 10, 12], "isotopically_pure_conductivity_W_per_m_K": 10, "conductivity_in_100_nm_grains_W_per_m_K": 7.1, "lattice_thermal_diffusivity_mm2_per_s": 2.6, "isochoric_heat_capacity_MJ_per_m3_K": 3.83, "heat_carriers": {"median_free_path_nm": 34, "median_speed_km_per_s": 4.7, "median_lifetime_ps": 6.3, "percent_of_heat_capacity_that_carries_half_the_heat": 0.55}, "frequency_below_which_heat_is_carried_cm-1": {"50%": 95, "90%": 335}, "percent_of_heat_by_frequency_cm-1": {"0 to 50": 17, "50 to 100": 36, "100 to 150": 19, "150 to 200": 8, "200 to 250": 4, "250 to 300": 4, "300 to 350": 3, "350 to 400": 2, "400 to 450": 1, "450 to 500": 1, "over 500": 4}, "percent_of_heat_by_branch": {"1": 25, "2": 29, "3": 20, "4": 4, "5": 2, "6": 1, "7 to 60": 20}, "modes_that_carry_the_most_heat": [{"branch": 1, "at": "q = (0, 0, 1/7)", "equivalent_wavevectors": 2, "frequency_cm-1": 43, "speed_km_per_s": 5.2, "lifetime_ps": 62, "percent_of_heat": 3.9}, {"branch": 3, "at": "q = (1/7, 0, 0)", "equivalent_wavevectors": 2, "frequency_cm-1": 84, "speed_km_per_s": 9.3, "lifetime_ps": 17, "percent_of_heat": 3.9}, {"branch": 2, "at": "q = (1/7, 0, 0)", "equivalent_wavevectors": 2, "frequency_cm-1": 40, "speed_km_per_s": 5.0, "lifetime_ps": 58, "percent_of_heat": 3.8}, {"branch": 2, "at": "q = (0, 0, 1/7)", "equivalent_wavevectors": 2, "frequency_cm-1": 46, "speed_km_per_s": 5.4, "lifetime_ps": 30, "percent_of_heat": 2.1}, {"branch": 3, "at": "q = (1/7, 0, 1/7)", "equivalent_wavevectors": 2, "frequency_cm-1": 92, "speed_km_per_s": 8.2, "lifetime_ps": 12, "percent_of_heat": 2.0}, {"branch": 2, "at": "q = (0, 1/7, 0)", "equivalent_wavevectors": 2, "frequency_cm-1": 46, "speed_km_per_s": 5.6, "lifetime_ps": 24, "percent_of_heat": 1.9}, {"branch": 3, "at": "q = (0, 0, 1/7)", "equivalent_wavevectors": 2, "frequency_cm-1": 64, "speed_km_per_s": 7.6, "lifetime_ps": 14, "percent_of_heat": 1.9}, {"branch": 3, "at": "q = (0, 1/7, 0)", "equivalent_wavevectors": 2, "frequency_cm-1": 80, "speed_km_per_s": 9.3, "lifetime_ps": 8.1, "percent_of_heat": 1.8}], "heat_capacity_weighted_anharmonic_linewidth_percent_of_frequency": 1.9, "cubic_forces_at_classical_thermal_displacements_percent_of_harmonic": 18, "four_phonon_percent_of_heat_carrying_phonons_scattering": 6, "tunnelling_percent_of_conductivity": 10}, "structure": {"cell": {"a": 5.67, "b": 5.864, "c": 6.13, "alpha": 76.17, "beta": 76.28, "gamma": 89.99}, "sites": [["Ga", "2i", 0.2041, 0.2051, 0.181], ["Al", "2i", 0.2035, 0.7043, 0.1822], ["Al", "2i", 0.3173, 0.0799, 0.6822], ["Al", "2i", 0.3179, 0.579, 0.6813], ["O", "2i", 0.1093, 0.3299, 0.6803], ["O", "2i", 0.1165, 0.8329, 0.6678], ["O", "2i", 0.2577, 0.5078, 0.003], ["O", "2i", 0.2586, 0.9907, 0.0034], ["O", "2i", 0.433, 0.6613, 0.3453], ["O", "2i", 0.4389, 0.1643, 0.3518]], "relaxed_in": "r²SCAN", "starting_structure": "an ordered model of a disordered alloy, made by putting other elements into a structure from the Materials Project or the Crystallography Open Database and relaxing it with the learned potential PET-OMat"}, "ground_state": {"method": "r²SCAN", "program": "dft", "energy_above_hull_meV_per_atom": 12, "magnetic_order": "none"}, "notes_on_the_results": {"notes": ["The direction of the lowest principal value lies 17° from c.", "The conductivity would be 6% higher without four-phonon scattering, and unchanged in the relaxation-time approximation.", "Our own correction for the longest sound waves, which phono3py's mesh samples poorly, gives 15% of the conductivity.", "A separate calculation of its harmonic spectrum, by frozen waves, found no imaginary mode at its own wavevectors."]}, "run_times": {"this_property": ["Drawing of randomly displaced supercells: 3 s on 4 vCPUs (Intel Xeon).", "r²SCAN single point, 94 runs: from 7 s (100 atoms, 4 k-points) to 17 s (100 atoms, 9 k-points) on 16 vCPUs (AMD EPYC), summing to 16 min.", "r²SCAN single point, 52 runs: from 10 s (60 atoms, 4 k-points) to 21 s (80 atoms, 4 k-points) on 4 vCPUs (AMD EPYC), summing to 14 min.", "r²SCAN DFPT permittivity and Born charges with their ground state (20 atoms, 48 k-points, 48-point k-mesh for the density and further k-points of its own for the field's response): 11 s on 16 vCPUs (AMD EPYC).", "phono3py and FourPhonon, phonon Boltzmann transport with three-phonon scattering and randomly sampled four-phonon processes, after a fit of force constants to given forces (20 atoms, 343 three-phonon q-points): 11 min on 16 vCPUs (AMD EPYC).", "Together these used 8.1 vCPU-hours."]}}